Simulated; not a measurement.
{"formula": "NiFeGaO4", "space_group": "P4_122", "property": "piezoelectric response", "method": {"name": "r²SCAN+U (U = 2.4 eV on Ni and 2.5 eV on Fe), from the Berry phases and stresses of strained cells, the Born charges and the vibrations at Γ, at 0 K, with those charges from Berry phases, and with the electronic permittivity in HSE06, in its magnetic order and averaged over that order's domains", "program": "dft", "known_error": "In our tests of r²SCAN on three crystals like wurtzite, d₃₃ was 2 to 20% from the measured one, and a soft crystal's coefficients, or those whose electrons' and atoms' parts largely cancel, can be much further off; none of those tests was on a magnet."}, "notes": ["Perturbation theory here doesn't take r²SCAN with spin, so the electronic permittivity, on which k² and g rest in part, is HSE06's. In our tests HSE06's electronic permittivity was 5% below the measured one in MnO, and 7 to 25% below PBEsol+U's in four oxides.", "The coefficients are the independent ones of one structural domain, in Voigt's notation, with x along a and y in the plane of a and b. e is for a held strain, and d for a free crystal. Both change sign in the inverted crystal.", "The remaining notes are on the crystal's structure and ground state.", "In our tests on oxides, the gap in r²SCAN with a U missed measured ones by 0.5 eV on average, and was about as often too wide as too narrow.", "r²SCAN+U can choose the wrong magnetic order, or give one to a crystal that really has none."], "caution": "Some of these results are doubtful; see the notes after them.", "structure": {"cell": {"a": 5.891, "c": 8.324}, "sites": [["Ni", "4a", 0, 0.2459, 0], ["Fe", "4b", 0.5, 0.2397, 0], ["Ga", "4c", 0.2518, 0.2518, 0.375], ["O", "8d", 0.0078, 0.2546, 0.7519], ["O", "8d", 0.2558, 0.4896, 0.993]], "relaxed_in": "r²SCAN+U (U = 2.4 eV on Ni and 2.5 eV on Fe)", "starting_structure": "a guess, made by putting other elements into another crystal's structure, and relaxing or resizing it with learned potentials"}, "values": {"largest_longitudinal_e_C_per_m2": 0.0, "largest_longitudinal_d_pC_per_N": 0.0, "largest_shear_d_pC_per_N": 0.0, "size_of_hydrostatic_d_pC_per_N": 0.0, "largest_longitudinal_g_mV_m_per_N": 0.0, "largest_thickness_coupling_k2_percent": 0.0, "largest_shear_thickness_coupling_k2_percent": 0.0, "largest_clamped_film_e31f_C_per_m2": 0.0, "largest_harvesting_figure_GPa": 0.0, "e_C_per_m2": {"e14": 0.0}, "d_pC_per_N": {"d14": 0.0}, "elastic_constants_GPa": {"C11": 328, "C12": 128, "C13": 162, "C33": 295, "C44": 100, "C66": 66.8}}, "ground_state": {"method": "r²SCAN+U", "program": "dft", "energy_above_hull_meV_per_atom": 16, "magnetic_order": "antiferromagnetic"}, "notes_on_the_results": {"notes": ["Its symmetry allows a shear response alone, and no longitudinal one. Of e₁₄, +0.01 comes from the electrons with the atoms held, and −0.01 from the atoms' shifts.", "A plate's most nearly longitudinal thickness vibration has a coupling k² of under 0.1%, however the plate is cut. A shear thickness vibration's k² is under 0.1% in any cut.", "In a film that its substrate holds in the plane, the transverse coefficient e₃₁,f, which is the charge on its faces for a stretch in the plane, is up to 0.00 C/m² in size, with the film's normal along (x, y, z) = (0.37, 0.93, 0.08). The harvesting figure e₃₁,f²/ε is under 0.1 GPa.", "The largest shear coefficient of any cut is 0.0 pC/N in size, with the field along any direction normal to c, and the shear in the plane normal to the field. The crystal isn't polar, so an equal pressure on all sides gives no polarisation.", "No total e here reaches 0.1 C/m², and two programs' values can differ by 0.02 C/m², so e and the figures that follow from it are rough.", "For comparison, the crystal was relaxed again and calculated wholly in PBEsol, with a U of 3.5 eV on Fe and 6.2 eV on Ni. Its volume there is 0.1% larger. Its gap on the k-mesh is then 1.61 eV. That gives a largest longitudinal e of 0.03 C/m² and d of 0.1 pC/N. That relaxation, and any run in PBEsol with phonons or Berry phases, count in this record's times, but not in its values."]}, "run_times": {"this_property": ["r²SCAN+U finite-difference Γ-point phonons with their ground state (56 atoms, 36 k-points, spin-polarised): 32 min on 16 vCPUs (AMD EPYC).", "r²SCAN+U single point with Berry-phase polarisation, 50 runs (56 atoms, spin-polarised): from 23 s (3×3×3 k-mesh) to 5.0 min (4×4×4 k-mesh) on 16 vCPUs, summing to 1.9 h.", "HSE06 single point (56 atoms, 3×3×3 k-mesh, spin-polarised): 4.2 min on 16 vCPUs (Intel Xeon).", "HSE06 DFPT permittivity and Born charges with their ground state (56 atoms, 3×3×3 k-mesh, further k-points of its own for the field's response, spin-polarised): 33 min on 32 vCPUs (AMD EPYC).", "PBEsol+U single point, 2 runs (56 atoms, spin-polarised): 18 s (3×3×3 k-mesh) and 1.7 min (96 k-points) on 16 vCPUs.", "PBEsol+U relaxation (56 atoms, 3×3×3 k-mesh, spin-polarised, 5 steps): 20 s on 16 vCPUs (AMD EPYC).", "PBEsol+U single point with band energies, 2 runs (56 atoms, 96 k-points, spin-polarised): 83 s (bands at 42 k-points) and 2.5 min (bands at 5 k-points) on 16 vCPUs.", "PBEsol+U DFPT Γ-point phonons, permittivity and Born charges with their ground state (56 atoms, 36 k-points, further k-points of its own for the field's response, spin-polarised): 31 min on 16 vCPUs (Intel Xeon).", "PBEsol+U single point with Berry-phase polarisation, 7 runs (56 atoms, 4×4×4 k-mesh, spin-polarised): 40 s to 2.0 min each on 16 vCPUs, summing to 8.8 min.", "Together these used 70 vCPU-hours."]}}